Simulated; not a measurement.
{"formula": "In3ZrF7", "space_group": "P1", "property": "dielectric response", "method": {"name": "r²SCAN perturbation theory for the field, and r²SCAN+rVV10 finite displacements for the vibrations, at 0 K", "program": "dft", "known_error": "In our tests against measurements, in r²SCAN, electronic permittivities under 5, in transition metals' compounds, were typically 10% off (4 crystals), and static ones from 20 to 40 were 16% off (20, mostly measured at room temperature)."}, "notes": ["The indices and the reflectance, at normal incidence, hold well below the gap and above the vibrations, and the polarisability is by Clausius and Mossotti's relation. A single permittivity is a mean over directions, and the single index and the reflectance follow from the mean electronic permittivity. The principal indices are listed lowest first, and the birefringence is their spread.", "Tensors have x along a and y in the plane of a and b, and a Born tensor is that of the atom at its site's listed position, with a row for each direction of the field. An element's sites are numbered in the structure's order.", "The listed frequencies are harmonic, at Γ and transverse, with each degenerate set given once. Stability away from Γ wasn't calculated.", "The static permittivity is for a cell that keeps its shape, so it leaves out any part from a piezoelectric strain.", "The remaining notes are on the crystal's structure and ground state.", "The gap of a halide in r²SCAN+rVV10 is typically 25 to 35% too narrow, by our tests."], "caution": "The crystal's structure or ground state is in some doubt; see the notes after the results.", "values": {"static_permittivity": 32.0, "electronic_permittivity": 4.08, "ionic_permittivity": 27.9, "refractive_index": 2.02, "principal_refractive_indices": [1.914, 2.037, 2.105], "birefringence": 0.192, "reflectance_below_the_gap": 0.114, "electronic_polarisability_Å3_per_formula_unit": 23.3, "static_permittivity_tensor": [[22.5, -5.7, -0.2], [-5.7, 40.9, 8.7], [-0.2, 8.7, 32.5]], "electronic_permittivity_tensor": [[4.34, 0.04, -0.13], [0.04, 3.85, -0.27], [-0.13, -0.27, 4.05]], "born_charges_e": [{"site": "In1", "mean": 2.15, "tensor": [[1.83, 0.23, 0.03], [0.03, 2.12, -0.32], [-0.16, -0.33, 2.48]]}, {"site": "In2", "mean": 1.97, "tensor": [[2.08, -0.09, -0.06], [0.15, 1.79, -0.03], [-0.13, 0.13, 2.03]]}, {"site": "In3", "mean": 1.96, "tensor": [[2.02, -0.08, -0.04], [0.09, 1.82, 0.17], [0.18, -0.06, 2.06]]}, {"site": "Zr", "mean": 5.4, "tensor": [[5.21, -0.44, 0.05], [0.08, 5.58, 0.04], [-0.18, -0.06, 5.4]]}, {"site": "F1", "mean": -1.76, "tensor": [[-1.8, -0.38, -0.84], [-0.55, -1.48, -0.15], [-0.78, 0, -2.01]]}, {"site": "F2", "mean": -1.52, "tensor": [[-1.59, -0.81, 0.32], [-0.81, -1.97, 0.15], [0.48, 0.39, -1.02]]}, {"site": "F3", "mean": -1.72, "tensor": [[-1.72, 0.86, 0.23], [0.66, -2.05, 0.03], [0.4, -0.29, -1.38]]}, {"site": "F4", "mean": -1.68, "tensor": [[-1.44, 0.77, 0.11], [0.81, -2.04, -0.02], [-0.07, 0.08, -1.55]]}, {"site": "F5", "mean": -1.55, "tensor": [[-1.52, -0.19, 0.43], [-0.29, -1.55, -0.26], [0.37, -0.4, -1.58]]}, {"site": "F6", "mean": -1.54, "tensor": [[-1.57, -0.35, -0.84], [-0.47, -1.21, -0.29], [-0.73, -0.08, -1.86]]}, {"site": "F7", "mean": -1.69, "tensor": [[-1.5, 0.47, 0.6], [0.3, -1.0, 0.67], [0.61, 0.62, -2.58]]}], "infrared_active_frequencies_cm-1": [43, 48, 53, 64, 66, 70, 80, 83, 91, 110, 111, 121, 130, 136, 137, 143, 176, 187, 195, 206, 221, 230, 237, 275, 419, 447, 457, 462, 474, 565], "permittivity_that_each_adds": [9.03, 2.7, 2.36, 3.82, 1.4, 0.6, 1.56, 0.31, 1.08, 0.07, 0.24, 0.19, 0.7, 0.13, 0.32, 0.12, 0.44, 0.33, 0.65, 0.08, 0.11, 0.03, 0.09, 0.45, 0.21, 0.13, 0.24, 0.3, 0.18, 0.0], "other_optical_frequencies_cm-1": [], "highest_polar_longitudinal_frequency_cm-1": 566}, "structure": {"cell": {"a": 5.223, "b": 6.39, "c": 6.407, "alpha": 105.53, "beta": 108.59, "gamma": 93.67}, "sites": [["In", "1a", 0, 0, 0], ["In", "1a", 0.2356, 0.77, 0.447], ["In", "1a", 0.7243, 0.1811, 0.4178], ["Zr", "1a", 0.4773, 0.4727, 0.8978], ["F", "1a", 0.1809, 0.3808, 0.5752], ["F", "1a", 0.201, 0.3627, 0.0189], ["F", "1a", 0.3697, 0.7727, -0.0757], ["F", "1a", 0.5876, 0.1721, 0.822], ["F", "1a", 0.7428, 0.5587, 0.7539], ["F", "1a", 0.7596, 0.5726, 0.2164], ["F", "1a", 0.9773, 0.972, 0.6392]], "relaxed_in": "r²SCAN+rVV10", "starting_structure": "a calculated one from the Alexandria database"}, "ground_state": {"method": "r²SCAN+rVV10", "program": "dft", "energy_above_hull_meV_per_atom": 60, "magnetic_order": "none"}, "notes_on_the_results": {"notes": ["Light that passes straight through the layers has indices of 1.923 and 2.085, which differ by 0.162.", "For a field straight across the layers the static permittivity is 29.2. Of the 27.9 that the ions add to the mean permittivity, 9.03 comes from the vibration at 43 cm⁻¹ (kinetic energy 51% In and 40% F), 3.82 from that at 64 cm⁻¹ (73% In and 23% F) and 2.70 from that at 48 cm⁻¹ (69% In and 25% F). The polar vibrations' mean frequency, weighted by what each adds and taken over inverse squares, is 56 cm⁻¹.", "The lowest optical vibration's kinetic energy is 51% In and 40% F, and the highest one's 100% F.", "The remaining notes are on the crystal's structure and ground state.", "The crystal's relaxation moved far from the starting structure."]}, "run_times": {"this_property": ["r²SCAN+rVV10 finite-difference Γ-point phonons with their ground state (11 atoms, 80 k-points): 2.5 min on 16 vCPUs (AMD EPYC).", "r²SCAN DFPT permittivity and Born charges with their ground state (11 atoms, 80 k-points, further k-points of its own for the field's response): 25 s on 16 vCPUs (AMD EPYC).", "Together these used 47 vCPU-minutes."]}}